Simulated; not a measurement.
{"formula": "Co(SO4)2", "space_group": "C2/m", "property": "altermagnetism and spin splitting", "method": {"name": "r²SCAN+U+rVV10 (U = 2.3 eV on Co)", "program": "dft", "known_error": "Its classing of a given order agreed with a second analysis for all 137 antiferromagnets in our tests, so it is as sure as the calculated order and structure."}, "notes": ["In the calculated order, spins are opposed in all of the Co–Co pairs at 4.43 Å and in none at 5.65 Å. The real crystal's pattern can be another.", "The remaining notes are on the crystal's structure and ground state.", "In our tests on oxides, the gap in r²SCAN with a U missed measured ones by 0.5 eV on average, and was about as often too wide as too narrow.", "r²SCAN+U+rVV10 can choose the wrong magnetic order, or give one to a crystal that really has none."], "caution": "The crystal's structure or ground state is in some doubt; see the notes after the results.", "structure": {"cell": {"a": 9.057, "b": 6.749, "c": 4.431, "beta": 99.01}, "sites": [["Co", "2a", 0, 0, 0], ["S", "4i", 0.195, 0, 0.6532], ["O", "4i", 0.1683, 0, 0.3095], ["O", "4i", 0.3521, 0, 0.7473], ["O", "8j", 0.1101, 0.1693, 0.7747]], "relaxed_in": "r²SCAN+U+rVV10 (U = 2.3 eV on Co)", "starting_structure": "a calculated one from the Alexandria database"}, "values": {"is_altermagnet": false, "largest_spin_moment_within_a_sphere_μB": 1.2}, "ground_state": {"method": "r²SCAN+U+rVV10", "program": "dft", "energy_above_hull_meV_per_atom": 150, "magnetic_order": "antiferromagnetic"}, "notes_on_the_results": {"notes": ["It isn't an altermagnet, since a translation takes one spin's atoms to the other's, which makes the two spins' bands the same at every k-point. None of the orders that were searched is one.", "The remaining notes are on the crystal's structure and ground state.", "The crystal's relaxation moved far from the starting structure."]}}